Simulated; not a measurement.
{"material": "amorphous SiO₂/largely crystalline HfO₂ with an oxide layer of 50% Ba and 50% Mg", "family": "dipole layers between amorphous silica and largely crystalline hafnia", "design": {"dopant": "Ba", "codopant": "Mg", "share": 50}, "added_cations_1e14_per_cm2": {"Ba": 3.63, "Mg": 3.63}, "method": "Learned potentials made this structure. NEP89 quenched the two films, and PET-MAD relaxed them, and then, with every mass set to 25 u, melted the middle of the stack at 5000 K, held it at 3200 K for 4.5 ps, cooled it to 1400 K in 9 ps and then to 100 K, and relaxed it. r²SCAN at 500 eV (PAW, Γ point, dipole correction) then relaxed it for up to 12 steps, towards 0.12 eV/Å. Atoms tagged 0 stayed where the potentials put them, and those tagged 2 moved as one body. The undoped stacks' and crystalline oxides' values were calculated beforehand in the DFT code, with the same PAW files. A threshold shift is the vacuum step of a blank, which is the same stack with a layer of HfO₂, less this stack's.", "check_against_measurements": "This method missed its check: for six elements, differences between mean shifts were 0.32 V off, where 0.25 was allowed and predicting no change gives 0.44. That supports a large change's direction, and not its size. The other quantities are unchecked. No measured shift was compared for Ba.", "limits": "There is no silicon channel, gate metal or fixed charge, and the layer was put at the interface by hand. The potentials have no explicit long-range electrostatics. PET-MAD's energies favour large dipoles more than r²SCAN's do, so it probably exaggerates differences between layers. The slab's free faces can set its gap. The melt's height is fixed by an assumed volume for each oxide, which the added thickness mostly repeats.", "note": "This is one small glass. Its step scatters from glass to glass by 0.6 to 1.2 V, depending on the layer, so only the mean of many is a prediction. A state's shares are as the DFT code divides it among the atoms, and another division would give other shares.", "zero_of_the_shifts": "The blank only adds HfO₂ to HfO₂, which should shift nothing, yet its vacuum step lies 0.26 ± 0.05 V from that of the stack with no layer, for an unknown cause. So the zero of these shifts is unsure by about that much, and those from the blank were mostly more negative than the measured ones.", "threshold_shift_of_all_cells_V": {"mean": -0.983, "standard_error": 0.074, "cells": 128, "mean_from_the_stack_with_no_layer": -0.718}, "r2SCAN": {"vacuum_step_hafnia_less_silica_eV": -1.492, "slab_gap_eV": 3.8, "highest_filled_state_shares": {"Si": 0.01, "O": 0.94, "Hf": 0.02, "Mg": 0.01, "Ba": 0.02}, "lowest_empty_state_shares": {"Si": 0.0, "O": 0.4, "Hf": 0.6, "Mg": 0.0, "Ba": 0.0}, "threshold_shift_V": -0.124, "largest_force_left_eV_per_angstrom": 0.074, "dopants": {"Ba": {"effective_coordination_number": 5.83, "oxygen_bond_angstrom": 2.71, "share_of_its_oxygens_on_Si": 0.61, "share_of_its_oxygens_on_Hf": 0.39}, "Mg": {"effective_coordination_number": 4.39, "oxygen_bond_angstrom": 2.008, "share_of_its_oxygens_on_Si": 0.56, "share_of_its_oxygens_on_Hf": 0.5}}, "Si_O_Si_bridges": 44, "oxygens_on_one_Si": 9, "O_O_bonds": 0}, "structure_from_the_learned_potentials": {"cell_angstrom": [10.5, 10.5, 29.0], "elements": "Si O Si O O O O O O Si O O O O Si Si O Si O Si O O O O Si O Si Si O O Si O O Si Si Si O O O Si O Si O O O Si Si Si Si O O O O O O O O O O O Si Si O O Si O O Si O O O O Hf O O O O O O O O O O O Hf Hf Hf O Hf O O O O O Hf Hf O O Hf O Hf O O O Hf O O O O Hf Hf O O Hf O O O O Hf Hf O O Hf Hf O O Hf O O Hf O O O Hf Hf O O O Hf O Hf O Hf O O O O Mg O Ba Ba O Mg Mg O Ba O Mg Ba O", "tags": "1110101011001010111000011000011000001001101011011110011011100010000111001111212221121112122211122121222212112221222121112112111221111221122122221111111111111111", "positions_angstrom": [[4.63, 6.547, 13.066], [10.335, 0.781, 10.324], [3.196, 9.161, 12.055], [9.895, 1.526, 6.35], [4.054, 0.252, 11.823], [2.95, 8.216, 5.628], [3.32, 5.83, 13.659], [3.954, 6.67, 9.053], [7.878, 10.342, 10.23], [2.033, 0.479, 14.477], [7.539, 0.433, 5.581], [5.524, 9.154, 5.553], [1.88, 8.031, 11.914], [8.316, 4.594, 7.993], [6.374, 6.935, 10.877], [4.426, 3.384, 8.876], [5.975, 1.907, 12.085], [7.222, 4.544, 9.2], [1.587, 2.446, 10.845], [0.412, 2.685, 6.893], [1.203, 8.597, 7.539], [1.874, 0.763, 8.517], [1.94, 2.366, 6.476], [7.458, 3.481, 10.419], [7.31, 2.874, 11.93], [10.326, 4.081, 6.328], [7.068, 9.426, 6.023], [8.041, 10.284, 8.623], [0.317, 2.795, 8.522], [5.776, 8.163, 9.973], [1.726, 2.62, 12.474], [9.375, 7.399, 7.573], [2.1, 6.208, 7.122], [9.219, 7.242, 5.956], [4.06, 9.236, 6.282], [2.875, 1.327, 7.327], [1.146, 1.325, 13.331], [3.12, 4.274, 8.547], [8.546, 5.795, 5.631], [9.085, 0.42, 11.269], [5.209, 6.036, 11.608], [1.636, 7.568, 6.349], [7.31, 7.642, 11.946], [5.764, 4.244, 8.522], [8.517, 1.737, 12.056], [4.398, 1.839, 11.687], [8.265, 1.59, 6.458], [4.309, 8.236, 9.303], [0.974, 7.154, 10.873], [4.407, 2.734, 10.341], [7.24, 6.009, 9.864], [0.289, 7.352, 5.423], [3.415, 0.221, 6.283], [10.363, 6.542, 11.855], [3.35, 8.992, 10.342], [9.588, 9.929, 8.287], [7.374, 3.807, 13.203], [3.385, 2.668, 12.664], [5.786, 6.438, 14.193], [7.849, 1.303, 8.037], [10.303, 8.498, 8.337], [2.657, 5.803, 8.597], [1.588, 6.111, 9.794], [7.112, 9.356, 7.655], [8.732, 4.411, 6.45], [4.313, 8.902, 7.834], [8.168, 8.371, 5.422], [0.93, 1.686, 9.555], [2.607, 9.725, 13.589], [10.476, 8.15, 9.928], [4.19, 2.051, 7.973], [7.878, 3.098, 5.957], [4.918, 1.424, 16.222], [3.006, 6.264, 17.587], [9.795, 8.745, 18.199], [9.418, 0.721, 17.755], [0.802, 4.272, 23.578], [5.07, 2.753, 18.001], [4.304, 4.272, 23.578], [0.803, 9.521, 23.578], [9.555, 1.863, 21.568], [4.222, 0.911, 19.911], [1.39, 4.435, 16.112], [7.804, 9.52, 23.577], [7.909, 9.726, 18.357], [0.798, 4.616, 17.951], [6.147, 7.199, 19.372], [4.305, 9.521, 23.578], [2.807, 7.178, 19.367], [6.054, 9.838, 21.758], [6.052, 1.865, 21.568], [9.555, 9.838, 21.757], [6.374, 0.535, 17.885], [4.498, 8.377, 19.245], [7.961, 4.658, 17.892], [2.553, 8.37, 23.149], [4.3, 7.08, 23.515], [0.879, 6.22, 19.728], [9.555, 3.121, 23.15], [7.646, 3.135, 19.245], [4.304, 5.706, 22.048], [7.806, 4.271, 23.578], [7.806, 7.079, 23.518], [4.305, 1.831, 23.525], [9.49, 7.18, 19.438], [2.554, 4.59, 21.759], [4.367, 5.879, 19.925], [7.818, 8.436, 19.904], [9.555, 4.585, 21.755], [6.054, 3.12, 23.151], [9.555, 8.37, 23.149], [7.871, 0.651, 19.949], [0.804, 7.079, 23.522], [4.305, 0.459, 22.052], [2.548, 7.116, 21.564], [7.545, 4.189, 16.077], [0.805, 1.83, 23.524], [2.044, 8.858, 18.491], [4.304, 4.626, 17.626], [0.782, 10.226, 17.709], [2.556, 1.868, 21.57], [4.522, 4.006, 15.736], [9.489, 2.058, 19.336], [2.554, 3.122, 23.153], [0.604, 3.266, 19.655], [0.678, 0.696, 19.836], [2.314, 2.112, 19.523], [6.055, 4.588, 21.76], [6.055, 7.114, 21.566], [6.105, 1.763, 19.407], [7.88, 5.886, 19.822], [2.34, 1.02, 17.907], [9.662, 3.379, 17.668], [7.805, 0.456, 22.051], [0.804, 5.708, 22.048], [6.775, 8.231, 17.646], [4.391, 8.199, 12.766], [7.804, 1.829, 23.52], [0.806, 0.458, 22.051], [9.597, 5.93, 17.813], [7.806, 5.705, 22.049], [9.557, 7.113, 21.566], [6.054, 8.371, 23.148], [2.555, 9.842, 21.761], [1.219, 3.881, 13.291], [9.238, 9.758, 12.336], [2.701, 3.841, 18.583], [3.754, 10.034, 18.475], [6.384, 1.185, 15.033], [0.951, 6.342, 14.158], [6.48, 9.912, 13.058], [6.04, 5.656, 17.906], [9.1, 7.977, 11.602], [2.802, 3.775, 14.723], [1.05, 10.412, 15.681], [4.702, 7.81, 16.099], [4.267, 10.136, 16.585], [6.282, 4.591, 14.669], [9.032, 2.387, 15.059], [3.107, 1.59, 15.07]]}, "structure_after_r2SCAN": {"cell_angstrom": [10.5, 10.5, 29.0], "elements": "Si O Si O O O O O O Si O O O O Si Si O Si O Si O O O O Si O Si Si O O Si O O Si Si Si O O O Si O Si O O O Si Si Si Si O O O O O O O O O O O Si Si O O Si O O Si O O O O Hf O O O O O O O O O O O Hf Hf Hf O Hf O O O O O Hf Hf O O Hf O Hf O O O Hf O O O O Hf Hf O O Hf O O O O Hf Hf O O Hf Hf O O Hf O O Hf O O O Hf Hf O O O Hf O Hf O Hf O O O O Mg O Ba Ba O Mg Mg O Ba O Mg Ba O", "tags": "1110101011001010111000011000011000001001101011011110011011100010000111001111212221121112122211122121222212112221222121112112111221111221122122221111111111111111", "positions_angstrom": [[4.729, 6.48, 12.953], [10.417, 0.739, 10.32], [3.294, 9.094, 11.991], [9.895, 1.526, 6.35], [4.185, 0.298, 11.823], [2.95, 8.216, 5.628], [3.429, 5.76, 13.55], [3.954, 6.67, 9.053], [7.918, 10.326, 10.236], [2.286, 0.49, 14.303], [7.539, 0.433, 5.581], [5.524, 9.154, 5.553], [2.009, 7.934, 11.821], [8.316, 4.594, 7.993], [6.442, 6.918, 10.818], [4.426, 3.384, 8.876], [6.066, 2.006, 12.099], [7.232, 4.52, 9.177], [1.655, 2.476, 10.77], [0.412, 2.685, 6.893], [1.203, 8.597, 7.539], [1.874, 0.763, 8.517], [1.94, 2.366, 6.476], [7.529, 3.399, 10.309], [7.446, 2.875, 11.841], [10.326, 4.081, 6.328], [7.068, 9.426, 6.023], [8.041, 10.284, 8.623], [0.317, 2.795, 8.522], [5.849, 8.134, 9.9], [1.812, 2.674, 12.38], [9.375, 7.399, 7.573], [2.1, 6.208, 7.122], [9.219, 7.242, 5.956], [4.06, 9.236, 6.282], [2.875, 1.327, 7.327], [1.332, 1.338, 13.225], [3.12, 4.274, 8.547], [8.546, 5.795, 5.631], [9.164, 0.374, 11.241], [5.261, 5.992, 11.482], [1.636, 7.568, 6.349], [7.349, 7.637, 11.905], [5.764, 4.244, 8.522], [8.604, 1.698, 12.002], [4.502, 1.877, 11.677], [8.265, 1.59, 6.458], [4.366, 8.22, 9.279], [1.001, 7.112, 10.852], [4.486, 2.732, 10.321], [7.32, 5.977, 9.848], [0.289, 7.352, 5.423], [3.415, 0.221, 6.283], [10.408, 6.532, 11.863], [3.462, 9.05, 10.313], [9.588, 9.929, 8.287], [7.67, 3.898, 13.006], [3.467, 2.79, 12.576], [5.925, 6.331, 14.026], [7.849, 1.303, 8.037], [10.303, 8.498, 8.337], [2.657, 5.803, 8.597], [1.565, 6.057, 9.768], [7.112, 9.356, 7.655], [8.732, 4.411, 6.45], [4.313, 8.902, 7.834], [8.168, 8.371, 5.422], [0.953, 1.69, 9.534], [2.687, 9.662, 13.448], [10.507, 8.132, 9.921], [4.19, 2.051, 7.973], [7.878, 3.098, 5.957], [5.259, 1.498, 15.95], [3.452, 6.256, 17.292], [10.27, 8.737, 17.887], [9.858, 0.73, 17.467], [1.294, 4.255, 23.241], [5.508, 2.763, 17.751], [4.796, 4.256, 23.241], [1.295, 9.504, 23.242], [10.047, 1.846, 21.232], [4.703, 0.867, 19.591], [1.83, 4.434, 15.897], [8.296, 9.503, 23.241], [8.379, 9.723, 18.032], [1.255, 4.609, 17.719], [6.633, 7.188, 19.034], [4.797, 9.504, 23.241], [3.286, 7.172, 19.058], [6.546, 9.821, 21.422], [6.544, 1.848, 21.232], [10.047, 9.821, 21.421], [6.827, 0.513, 17.581], [4.986, 8.353, 18.88], [8.433, 4.666, 17.586], [3.045, 8.354, 22.812], [4.792, 7.064, 23.179], [1.35, 6.198, 19.415], [10.047, 3.104, 22.814], [8.096, 3.125, 18.927], [4.796, 5.689, 21.711], [8.298, 4.255, 23.242], [8.298, 7.062, 23.182], [4.797, 1.814, 23.188], [9.963, 7.178, 19.11], [3.046, 4.573, 21.423], [4.853, 5.866, 19.597], [8.289, 8.43, 19.581], [10.047, 4.568, 21.419], [6.546, 3.104, 22.815], [10.047, 8.353, 22.813], [8.353, 0.634, 19.631], [1.296, 7.062, 23.186], [4.797, 0.442, 21.716], [3.04, 7.1, 21.228], [8.014, 4.252, 15.774], [1.297, 1.813, 23.187], [2.52, 8.843, 18.204], [4.746, 4.623, 17.348], [1.228, 10.232, 17.511], [3.048, 1.851, 21.234], [4.887, 3.892, 15.484], [9.93, 2.066, 19.023], [3.046, 3.106, 22.816], [1.084, 3.22, 19.349], [1.168, 0.673, 19.508], [2.818, 2.095, 19.196], [6.547, 4.572, 21.424], [6.547, 7.097, 21.23], [6.58, 1.737, 19.086], [8.366, 5.88, 19.49], [2.848, 1.013, 17.588], [10.105, 3.392, 17.393], [8.297, 0.439, 21.714], [1.296, 5.691, 21.712], [7.288, 8.202, 17.305], [4.502, 8.142, 12.697], [8.296, 1.812, 23.184], [1.298, 0.441, 21.715], [10.07, 5.949, 17.478], [8.298, 5.688, 21.712], [10.049, 7.097, 21.23], [6.546, 8.354, 22.812], [3.047, 9.825, 21.424], [1.233, 3.9, 13.188], [9.32, 9.725, 12.32], [3.171, 3.858, 18.334], [4.234, 10.02, 18.138], [6.752, 1.332, 14.801], [1.019, 6.322, 14.15], [6.556, 9.966, 12.961], [6.493, 5.646, 17.586], [9.145, 7.945, 11.586], [3.137, 3.885, 14.44], [1.337, 10.447, 15.514], [5.106, 7.813, 15.886], [4.734, 10.144, 16.242], [6.613, 4.557, 14.476], [9.419, 2.354, 14.782], [3.448, 1.524, 14.809]]}, "run_times": ["melt and quench of 2 cells with the learned potential PET-MAD, 64 runs (160 atoms): 2,010 to 4,848 s each on 4 vCPUs (AMD EPYC, Intel Xeon).", "r²SCAN relaxation, 128 runs (160 atoms): 110 to 1,041 s each on 16 vCPUs (AMD EPYC, Intel Xeon).", "HSE06 single point, 4 runs (160 atoms): 398 to 559 s each on 16 vCPUs (AMD EPYC)."]}